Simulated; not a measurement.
{"formula": "Hf4Ir3Cu", "space_group": "I4/mmm", "property": "optical response and colour of a metal", "method": {"name": "r²SCAN", "program": "dft", "known_error": "In our tests on 21 metals, its reflectance near 633 nm missed the measured one by 4 percentage points in the median, but by 19 to 28 in copper, TiN and AuAl₂, and in an earlier test by 38 in VN."}, "notes": ["The spectrum is that of independent particles, without local fields or spin–orbit coupling. The free electrons' damping isn't calculated, but taken as 0.1 eV. The transitions between bands are smeared by 0.1 eV, and their lifetimes, which would smooth peaks and dips, are left out.", "A reflectance is a flat surface's at normal incidence, and the colour is that of its mirror reflection in daylight. They and ε are means over polarisations. The film is free-standing and has that mean ε, and the sunlight is AM1.5G. The sphere is far smaller than the wavelength, and a value for a range is a mean over photon energy. The dip is the lowest clear local minimum from 390 to 750 nm, and its place is only rough.", "The lowest plasmon is taken as the first energy at which ε₁ rises through zero with an ε₂ under 2, or under 5 if that zero is sharp. The strongest peak of energy loss can lie far higher. Over 8 eV ε₁ often grazes zero, so the plasmon can be many eV wide, and another zero could have counted. Its energy hasn't been tested against measurement."], "caution": "The crystal's structure or ground state is in some doubt; see the notes after the results.", "values": {"unscreened_plasma_energy_of_free_electrons_eV": 4.05, "least_unscreened_plasma_energy_over_polarisations_eV": 3.9, "polarisation_of_plasmon_and_onset": "none, as they are those of the mean ε", "lowest_plasmon_eV": 15.9, "interband_onset_eV": null, "reflectance_percent": {"450 nm": 37, "550 nm": 49, "633 nm": 54, "650 nm": 55}, "permittivity_at_633_nm": {"ε1": -3.0, "ε2": 15}, "dip_in_reflectance": {"wavelength_nm": 410, "reflectance_percent": 33}, "interband_ε2": {"0.5 eV": 56, "0.75 eV": 44, "1 eV": 41, "1.25 eV": 38, "1.5 eV": 26, "2 eV": 15, "3 eV": 8.2, "5 eV": 15}, "plasmonic_quality_−ε1/ε2_at_633_nm": 0.2, "colour_CIELAB": {"L*": 76, "a*": -1, "b*": 13, "C*": 13}, "sunlight_absorbed_by_an_opaque_piece_percent": 43, "daylight_through_a_10_nm_film_percent": 32, "width_of_hyperbolic_range_eV": 0.0, "absorption_of_a_small_sphere_in_water_um2_per_um3": {"400 to 700 nm": 19, "700 to 1350 nm": 4.9}, "mean_interband_ε2_from_800_to_2500_nm": 40}, "structure": {"cell": {"a": 4.646, "c": 12.908}, "sites": [["Hf", "8g", 0, 0.5, 0.1238], ["Ir", "2a", 0, 0, 0], ["Ir", "4e", 0, 0, 0.268], ["Cu", "2b", 0, 0, 0.5]], "relaxed_in": "r²SCAN", "starting_structure": "a calculated one from the Alexandria database"}, "ground_state": {"method": "r²SCAN", "program": "dft", "energy_above_hull_meV_per_atom": 48, "magnetic_order": "none"}, "notes_on_the_results": {"notes": ["The free electrons' plasma energy is 4.05 eV (4.1 across c and 3.9 along c). The mean ε₁ first rises through zero at 2.55 eV, but with an ε₂ of 11 that is too damped to count as a plasmon. The lowest zero that is sharp, or has little loss, is the plasmon at 15.90 eV.", "Up to 8 eV, the mean ε₂ of the transitions between bands has a local peak of 15 at 4.6 eV. It is already over 1 at 0.3 eV, the lowest energy that is looked at, so no onset is given. A clear window, in which it stays under 1 just above the plasmon, is looked for only where the plasmon lies under 5 eV.", "At 633 nm, depending on the polarisation, it reflects 51% across c and 58% along c, a contrast of 7 points.", "Between 0.5 and 5 eV, a small sphere of it in water absorbs with its most prominent peak at 2.74 eV, where its cross-section for each volume is 25 μm² per μm³ and ε is 2.0 + 7.8i for the polarisation that absorbs most. By 5 eV that cross-section has risen further, to 32. The sphere's plasmon needs ε₁ near −3.5 and a small ε₂.", "From 2.27 eV to 2.59 eV, ε₁ is negative for one polarisation and positive for another, and that is the widest of several such stretches. But to count as hyperbolic it has to be larger in size than ε₂ in both, and no such range is 0.05 eV wide. Within that stretch it comes nearest at 2.57 eV, where ε is 0.41 + 11i across c and −0.38 + 8.1i along c.", "The remaining notes are on the crystal's structure and ground state.", "Another structure of this formula, one built by analogy with a form of Hf₄Co₃Cu, in space group Pmm2, lies 15 meV per atom below the crystal."]}, "run_times": {"this_property": ["r²SCAN single point with independent-particle optics (8 atoms, 512 k-points, 167 bands, k·p interpolation between the k-points): 3.1 min on 4 vCPUs (Intel Xeon)."]}}